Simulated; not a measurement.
{"formula": "BaSrZrNbO6", "space_group": "F-43m", "property": "plasma frequency and Fermi velocity", "method": {"name": "r²SCAN", "program": "The DFT code and BoltzTraP2 26.3.1", "known_error": "In our tests on 28 metals, its plasma frequencies missed the measured ones by 13% in the median and were mostly too high, most of all in the magnets Fe and FeSn, at 1.7 and 2.6 times the measured."}, "notes": ["BoltzTraP2 interpolated the bands from 56 irreducible k-points. The sums over the Fermi surface are at 300 K, without spin–orbit coupling. The plasma frequency is Drude's, unscreened. All electrons are taken to have one mean free path λ, which isn't calculated. Correlations that make electrons heavier are left out."], "values": {"plasma_frequency_eV": 3.46, "rms_fermi_velocity_1e5_m_per_s": 5.29, "resistivity_times_mean_free_path_1e-16_ohm_m2": 21.8}, "structure": {"cell": {"a": 8.245}, "sites": [["Ba", "4a", 0, 0, 0], ["Sr", "4b", 0.5, 0.5, 0.5], ["Zr", "4c", 0.25, 0.25, 0.25], ["Nb", "4d", 0.75, 0.75, 0.75], ["O", "24g", 0.5047, 0.25, 0.25]], "relaxed_in": "r²SCAN", "starting_structure": "a calculated one from the Materials Project"}, "ground_state": {"method": "r²SCAN", "program": "dft", "energy_above_hull_meV_per_atom": 42, "magnetic_order": "none"}, "notes_on_the_results": {"notes": ["On their own k-mesh, these sums have 0.23 states per eV and atom at the Fermi level."]}, "run_times": {"this_property": ["r²SCAN single point with band energies, 2 runs (10 atoms, 7×7×7 k-mesh): 9 s (bands at 29 k-points) and 22 s (bands at 56 k-points) on 4 vCPUs (Intel Xeon).", "r²SCAN single point with band energies (10 atoms, 7×7×7 k-mesh, bands at 320 k-points): 14 s on 16 vCPUs (AMD EPYC).", "BoltzTraP2, band interpolation and Boltzmann transport, 2 runs (10 atoms, 3 bands): 3 s (29 irreducible k-points) and 3 s (56 irreducible k-points) on 4 vCPUs (Intel Xeon).", "Together these used 6.2 vCPU-minutes."]}}